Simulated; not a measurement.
{"property": "XPS core-level shifts at a defect", "host": "diamond", "formula": "C", "space_group": "Fd-3m", "defect": "Mn on a site of C", "symbol": "Mn_C(-1)", "charge": -1, "series": ["Core-level shifts of the host's atoms around a guest on a site of C in diamond"], "method": "Every value is calculated by DFT, and not measured, in the plane-wave PAW program VASP 6.6.1. The cell has 216 sites, on a lattice from r²SCAN in our DFT code, with one mean-value k-point, a cutoff of 410 eV and the PAW files C and Mn_pv. The start is the lowest state of this charge in an earlier search of many sites, shapes and spins, in r²SCAN and HSE06. Its relaxation is in the meta-GGA r²SCAN, as a closed shell. That state's bonds, charges and core levels are used to choose at most three atoms, within 5.5 Å of the defect. On that structure, r²SCAN, the screened hybrid HSE06 and the GGA PBEsol give each one's binding energy as the difference of two total energies (ΔSCF), without and with a whole core hole. Its electron leaves the cell, the valence electrons relax, and the atoms and the other core electrons are held. The hole has no spin, and there is no spin–orbit coupling. Such an energy holds a constant of the PAW file, so only its shift is given, from a reference in the same supercell. Our own code aligns each cell with the perfect one by its far atoms' core levels, and takes out the potential of a charged defect's images, as Kumagai and Oba's point charges (Phys. Rev. B 89, 195205) in the crystal's calculated static permittivity. The warm-ups start from neutral atoms' density, which in a charged cell draws a harmless warning from VASP's mixer (BRMIX).", "definitions": "A positive shift is to a higher binding energy. It's that between two peaks of one sample, with one Fermi level, in the limit of few defects. A defect that moves the Fermi level also moves all the peaks together, which isn't counted. A charged defect's own potential is counted, with no screening by free carriers or by a nearby defect of the other sign. The initial-state part is from the Kohn–Sham core level in the ground state, and the screening part is the rest, which is negative where the electrons screen the hole better than at the reference. The final state is the one that an SCF with a closed shell reached, and there are no satellites, widths or intensities. Few atoms lie beside a dilute defect, so a shift doesn't show that its peak could be seen. A small v is a vacancy.", "lab_check": "This method missed its lab check, whose mark was a mean miss of 25%. On 36 shifts of a host's atom with one or two known bonds changed, r²SCAN's mean miss was 0.63 eV, or 56% of the measured shifts' mean size (59% in HSE06 and 52% in PBEsol). Of the 34 that were measured at 0.3 eV or more, it gave 33 the right sign and 1 almost no shift, but it gave the smaller shift of Si–H in silicon the wrong sign. All are lines of O, C, Si, Ge or As, so no metal's line was checked, and none was measured at a lone defect in a bulk crystal. They are of the same bond at a surface, at an interface or in a film, where its strain, screening and charge differ. Our shift was too large in 13 of the 14 where our defect was charged (mostly O–H), and too small in 15 of the 22 where it was neutral. On 6 shifts between two forms of a guest, mostly in heavily doped or implanted samples, r²SCAN's mean miss was 2.55 eV (89%), with every sign right. Most of that miss is from two shifts in SiO₂ between forms of opposite charge, which it made about 2.5 times too large.", "known_error": "In our tests in r²SCAN, a cell about twice as large moved 35 shifts at 16 charged defects by a mean 0.02 eV (1.5% of their mean size) and at most 0.08, and 12 shifts at 6 neutral ones by a mean 0.04 eV (6%) and at most 0.15, at a deep defect in silicon. A cutoff of 600 eV with harder PAW files for the light elements moved 20 shifts by a mean 0.01 eV (0.7%). Like atoms' core levels in the perfect cells differ by up to 0.04 eV, and mostly by under 0.01, so a shift of under 0.1 eV means little. Searching 47 defects again, with three times the random moves, found a state that was over 0.1 eV lower at 5 of their 154 stable charges (3%), all in oxides.", "notes": ["A list of an atom's neighbours stops at twelve or fourteen, and may skip mere contacts, so more atoms can lie within its range of lengths.", "Mn's own line isn't given, as this defect is the reference for Mn's other forms in this crystal.", "With one k-point, atoms that should be alike beside a deep defect in silicon can differ in their places and shifts, and the most shifted of them is the one given. This host has shown the same error."], "lines": [{"line": "C 1s", "atom": "C5", "which": "the C whose bonds the defect changes most, or one of several such, which is on or near a site of its own, 1.7 Å from the nearest part of the defect", "neighbours_in_r²SCAN": "3 C at 1.51 Å and 1 Mn at 1.74 Å", "against": "the line of C in the perfect crystal", "shift_eV": {"r²SCAN": -2.87, "HSE06": -3.02, "PBEsol": -2.73}, "agreement_between_methods": "The three methods agree on the sign. They span 0.29 eV, or 10% of their mean size.", "parts_in_r²SCAN_eV": {"initial_state": -2.7, "screening": -0.17}, "alignment_and_images_included_in_r²SCAN_eV": -0.56, "reference_sites_in_r²SCAN": [{"neighbours": "4 C at 1.54 Å"}]}], "structure_in_r²SCAN": {"shape": "One Mn lies on a 4-fold site of C, with 12 C at 1.74 to 2.56 Å.", "largest_force_eV_per_Å": 0.02, "triplet_above_the_closed_shell_at_this_structure_and_k_point_eV": 1.48, "nearest_and_most_shifted_atoms": {"columns": "atom, x, y and z (Å from the defect's middle), and initial-state shift (eV; C 1s) from its own site in the perfect crystal, or for one of the defect's own atoms from its reference", "rows": ["Mn1 0.000 0.000 0.000 –", "C2 -1.008 -1.006 1.008 -2.68", "C3 -1.008 1.008 -1.006 -2.68", "C4 1.006 1.008 1.008 -2.68", "C5 1.008 -1.007 -1.007 -2.70", "C6 -1.810 0.016 -1.809 -0.93", "C7 -1.810 -1.809 0.016 -0.93", "C8 0.016 -1.810 -1.809 -0.94", "C9 -0.015 1.811 -1.809 -0.93", "C10 1.809 1.810 0.016 -0.93", "C11 1.809 0.016 1.811 -0.93", "C12 1.810 -0.015 -1.810 -0.94", "C13 -0.015 -1.809 1.811 -0.93", "C14 1.810 -1.810 -0.015 -0.94", "C15 0.015 1.811 1.811 -0.93", "C16 -1.811 1.811 -0.014 -0.93", "C17 -1.811 -0.014 1.811 -0.93"]}, "primitive_cell_Å": ["0.0000 1.7799 -1.7799", "-1.7799 -1.7799 0.0000", "0.0000 1.7799 1.7799"], "supercell_matrix": [[-3, 0, 3], [-3, 0, -3], [-3, -6, -3]], "nearest_image_Å": 10.7}, "run_times": ["r²SCAN relaxation in VASP, with core levels and a triplet's single point (216 atoms): 310 s on 16 vCPUs (AMD EPYC).", "r²SCAN relaxation of the perfect cell in VASP, with core levels and Bader charges (216 atoms): 156 s on 16 vCPUs (AMD EPYC).", "r²SCAN single point in VASP, and its Bader charges in critic2 (216 atoms): 141 s on 16 vCPUs (AMD EPYC).", "r²SCAN single points without a core hole and with each, in VASP, from a semilocal warm-up, 2 runs (216 atoms): 193 to 201 s each on 16 vCPUs (AMD EPYC, Intel Xeon).", "HSE06 single point without a core hole, in VASP, from a semilocal warm-up, 2 runs (216 atoms): 354 to 385 s each on 16 vCPUs (AMD EPYC, Intel Xeon).", "HSE06 single point with a core hole, in VASP, from a semilocal warm-up, 2 runs (216 atoms): 319 to 488 s each on 16 vCPUs (AMD EPYC, Intel Xeon).", "PBEsol single points without a core hole and with each, in VASP, from a semilocal warm-up, 2 runs (216 atoms): 134 to 156 s each on 16 vCPUs (AMD EPYC, Intel Xeon).", "PBEsol single point without a core hole, in VASP, from a semilocal warm-up (216 atoms): 80 s on 16 vCPUs (AMD EPYC)."]}